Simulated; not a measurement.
{"formula": "Sr(PF6)2", "space_group": "P-4m2", "property": "Pockels effect", "method": {"name": "r²SCAN perturbation theory for χ⁽²⁾, the Raman tensors and the Born charges, and r²SCAN+rVV10 finite displacements for the vibrations at Γ, in a clamped cell at 0 K and at low optical frequency", "program": "The DFT code, with our own scripts for combining those by Veithen, Gonze and Ghosez's formula", "known_error": "The error of these figures isn't known, since our tests against measurement counted no such run."}, "notes": ["The remaining notes are on the crystal's structure and ground state.", "The gap of a halide in r²SCAN+rVV10 is typically 25 to 35% too narrow, by our tests."], "structure": {"cell": {"a": 5.287, "c": 7.304}, "sites": [["Sr", "1a", 0, 0, 0], ["P", "2g", 0, 0.5, 0.2646], ["F", "2g", 0, 0.5, 0.0315], ["F", "2g", 0, 0.5, 0.4773], ["F", "8l", 0.2143, 0.2824, 0.2514]], "relaxed_in": "r²SCAN+rVV10", "starting_structure": "a calculated one, made by putting other elements into a structure from the Materials Project or the Crystallography Open Database and relaxing it with the learned potential PET-OMat"}, "values": {"largest_r_pm_per_V": null, "largest_n3r_pm_per_V": null, "largest_n3r_over_the_permittivity_along_the_field_pm_per_V": null}, "ground_state": {"method": "r²SCAN+rVV10", "program": "dft", "energy_above_hull_meV_per_atom": 3, "magnetic_order": "none"}, "notes_on_the_results": {"notes": ["This run failed a check, so its figures are only in these notes, as calculated, and aren't given as values. A polar vibration, at 20 cm⁻¹, is too near zero to tell whether the crystal would distort, since for such a vibration a real frequency under 28 cm⁻¹ can't be told from an imaginary one. That vibration's kinetic energy is 89% F. The polar vibrations' springs are so weak, above all that of the one at 20 cm⁻¹, that an error of 0.06 eV/Å² in the force constants could change the result by more than a quarter.", "The electrons' response keeps r²SCAN's own gap, which is about 8.8 eV on its k-mesh, though a mesh can miss the band edges. The cell is clamped, as above its acoustic resonances, so the part that a piezoelectric strain adds is left out.", "r in pm/V, with its electrons' and its ions' parts in brackets, and x, y and z along a, b and c: r₅₁ = +3.01 (+0.33, +2.68), r₁₃ = +0.88 (+0.33, +0.55), and symmetry gives the rest.", "The largest coefficient for any polarisation of the light and direction of the field is 3.04 pm/V, for light polarised at θ = 46° from z and φ = 0° from x, and a field at θ = 81° from z and φ = 0° from x. The clamped permittivity along that field is 4.76.", "Of that coefficient, taken as positive, the electrons give +0.35 pm/V and the ions +2.69. The ions' largest parts come from the vibrations at 20 cm⁻¹ (+1.67 pm/V, with its kinetic energy 89% on F) and 147 cm⁻¹ (+0.61 pm/V, with 62% on Sr and 33% on F). With the force constants stiffer by an assumed error of 0.06 eV/Å², the largest r would be about 1.92 pm/V. With them as much softer, it could change far more.", "The electrons' refractive index n at low frequency is 1.353 for light polarised across c and 1.351 along it. A field E changes the refractive index n by −n³rE/2.", "The product n³r reaches 7.52 pm/V, for about the same light and field as r.", "The ratio of n³r to the clamped permittivity along the field reaches 1.61 pm/V, for light polarised at θ = 47° from z and φ = 0° from x, and a field at θ = 64° from z and φ = 0° from x. There n is 1.352, the clamped permittivity is 4.45, and r is 2.90 pm/V, of which the electrons give +0.37 pm/V and the ions +2.53. The ions' largest parts come from the vibrations at 20 cm⁻¹ (+1.51 pm/V, with its kinetic energy 89% on F) and 147 cm⁻¹ (+0.55 pm/V, with 62% on Sr and 33% on F). With the force constants stiffer by an assumed error of 0.06 eV/Å², the r in the largest n³r over the permittivity would be about 1.88 pm/V. With them as much softer, it could change far more."]}, "run_times": {"this_property": ["r²SCAN DFPT Raman tensors and χ⁽²⁾ with their ground state (15 atoms, 3×3×3 k-mesh, 48-point k-mesh for the density and further k-points of its own for the field's response): 18 s on 16 vCPUs (AMD EPYC).", "r²SCAN+rVV10 finite-difference Γ-point phonons with their ground state (15 atoms, 54 k-points): 35 s on 16 vCPUs (AMD EPYC).", "r²SCAN DFPT permittivity and Born charges with their ground state (15 atoms, 54 k-points, further k-points of its own for the field's response): 12 s on 16 vCPUs (AMD EPYC).", "Together these used 17 vCPU-minutes."]}}